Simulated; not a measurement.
{"formula": "LaSb5O12", "space_group": "R-3m", "property": "point defect", "of": {"defect": "Sb vacancy", "site": ["Sb", "6c", 0, 0, 0.3476]}, "method": {"name": "HSE06 supercell at one k-point, with the atoms held where r²SCAN left them after a search in PBEsol, and corrected for its size", "program": "VASP 6.6.1, with our DFT code for the band gap and the permittivities, and pydefect 0.10.1 for the correction", "known_error": "This sort of defect wasn't checked systematically, but donors' levels deeper than 0.1 eV were 0.3 eV from measured ones on average, and anion vacancies' 0.5 eV; it binds localised holes less deeply than our study in r²SCAN, by up to 2 eV in the widest gaps."}, "notes": ["VASP then ran HSE06 on six of the defect's structures and on the perfect cell, with the atoms held. Those are the states that were stable in r²SCAN or might become so, and the hybrid hasn't tested any other charge. The valence-band top is the perfect cell's highest level, moved by r²SCAN's step from its k-point to the true top, and the gap of 4.7 eV is HSE06's by our DFT code. These values leave out spin–orbit coupling, which hardly changes the ground state's gap.", "Only the nearest neighbours are listed, so longer bonds may be left out.", "The remaining notes are on the crystal's structure and ground state.", "The gap in r²SCAN is typically 20 to 30% too narrow, by our tests."], "caution": "Some of these results are doubtful; see the notes after them.", "structure": {"cell": {"a": 7.306, "c": 16.551}, "sites": [["La", "3a", 0, 0, 0], ["Sb", "6c", 0, 0, 0.3476], ["Sb", "9d", 0.5, 0, 0.5], ["O", "18h", 0.1247, 0.8753, 0.1338], ["O", "18h", 0.1316, 0.8684, 0.7167]], "relaxed_in": "r²SCAN", "starting_structure": "a measured one from the Crystallography Open Database"}, "values": {"host_band_gap_eV": 4.7, "stable_charges": [2, 1, -1, -3], "further_charges_may_be_stable": true, "transition_levels": [{"charges": "+2/+1", "above_valence_band_eV": 0.41, "below_conduction_band_eV": 4.29}, {"charges": "+1/-1", "above_valence_band_eV": 1.9, "below_conduction_band_eV": 2.8}, {"charges": "-1/-3", "above_valence_band_eV": 2.33, "below_conduction_band_eV": 2.37}]}, "ground_state": {"method": "r²SCAN", "program": "our DFT code", "energy_above_hull_meV_per_atom": 0, "magnetic_order": "none"}, "notes_on_the_results": {"notes": ["Charges from +3 to −3 were calculated, in a supercell of 72 atoms whose images lie 10.1 Å apart. There, at one mean-value k-point, away from Γ, VASP relaxed 24 defect structures with PBEsol, and then, with r²SCAN, the best at each charge that the defect held. A relaxation stops, often at its first step in the second functional, once it is predicted to gain under 4 meV more in the first or 8 meV in the second, and that gain is counted. One that runs out of steps may have up to 50 meV left. The size correction (after Kumagai and Oba) uses a static permittivity of 11.0 to 12.7 by axis. Of two sites it is on the one that is lowest at a charge of +1, by 4.72 eV in PBEsol. Its other charges were started only there, and on another site its levels may differ.", "As the Fermi level rises through the gap, the defect's charge goes from +2 to +1, then −1, then −3. (+2/+1) lies 0.41 eV above the valence-band top and 4.29 eV below the conduction-band bottom. (+1/−1) lies 1.90 eV above the valence-band top and 2.80 eV below the conduction-band bottom. It takes more than one electron at once, but there the charge 0 lies 0.04 eV higher, so near that a negative U isn't shown. (−1/−3) lies 2.33 eV above the valence-band top and 2.37 eV below the conduction-band bottom. It takes more than one electron at once (negative U), and there the charge −2 lies 0.71 eV higher.", "Counting from the valence-band top, the study from r²SCAN's energies, in the same gap, has (+2/+1) at 0.45 eV; (+1/0) unsettled at 1.12 eV; (0/−3) unsettled at 2.30 eV. That study's energy at a charge of 0 isn't plain r²SCAN's, whose self-interaction tends to spread a carrier. The trapped hole's energy is taken from its orbital, as calculated in the same structure without that carrier.", "At a charge of +1, one O atom nearby moves 1.4 Å, and then has 2 O at 1.44 Å. At a charge of +2, with one unpaired electron and 91% of the atoms' spin on three O, one O atom nearby moves 1.8 Å, into the empty site, and then has 2 O at 1.37 Å. At a charge of −1, one O atom nearby moves 1.2 Å, and then has 1 O at 1.45 Å, while one other O atom moves 0.7 Å. At a charge of −3, its 3 nearest O (at first 1.98 Å away) move about 0.15 Å outwards.", "At a charge of 0, HSE06 leaves a force of 2.1 eV/Å, net of any in the perfect cell, on an atom of a localised state that misses being stable by 0.04 eV, so that state might gain up to some tenths of an eV by relaxing. With self-interaction taken out, the study in r²SCAN traps a hole 2.43 eV from the valence-band top, at a charge of 0. Methods can differ by half an eV or more on such a carrier, even on one structure.", "In the study in r²SCAN, the last hole at a charge of +2 is bound hardly more deeply, if at all, than one that traps itself in the perfect crystal, which gains 0.42 eV with its self-interaction avoided. So it may belong or pass to the host, and that charge may not be stable. HSE06 often makes so wide a gap too narrow, by a few tenths of an eV or, in the widest, by over 2 eV, so levels may lie further from one edge or both than is given, and one just inside the true gap may be missed."]}, "run_times": {"this_property": ["Our DFT code, r²SCAN single point (18 atoms, 50 k-points): 13 s on 4 vCPUs (Intel Xeon).", "Our DFT code, HSE06 single point with band energies (18 atoms, 3×3×3 k-mesh, bands at 5 k-points): 63 s on 16 vCPUs (AMD EPYC).", "Our DFT code, r²SCAN single point with band energies (18 atoms, 80 k-points, bands at 4 k-points): 18 s on 4 vCPUs (Intel Xeon).", "Our DFT code, r²SCAN DFPT Γ-point phonons, permittivity and Born charges with their ground state (18 atoms, 50 k-points, further k-points of its own for the field's response): 37 s on 16 vCPUs (AMD EPYC).", "pydefect, finite-size charge corrections, 44 runs: 2 to 4 s each on 4 vCPUs, summing to 2.2 min.", "Its runs, timed or not, include those on the perfect crystal, and the semilocal search for the defect's structures."]}}